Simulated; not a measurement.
{"formula": "CsF", "space_group": "Fm-3m", "property": "relaxed structure and ground state", "method": {"name": "BLYP", "program": "dft", "in_general": "The crystal is relaxed with density functional theory in a plane-wave PAW code, using BLYP, a GGA functional, with spin. DFT starts from a learned potential's guess (PET-MAD or PET-OMat) where that lies near the starting structure, and from the starting structure too where the guess goes far. A few collinear magnetic orders are tried wherever a moment survives, and the relaxation keeps the starting symmetry unless such an order lowers it. All this is at 0 K, for perfectly ordered crystals, without zero-point energy, spin–orbit coupling, a Hubbard U or long-range dispersion forces."}, "structure": {"cell": {"a": 6.216}, "sites": [["Cs", "4a", 0, 0, 0], ["F", "4b", 0.5, 0.5, 0.5]], "relaxed_in": "BLYP", "starting_structure": "a measured one from the Crystallography Open Database", "before_relaxation": {"space_group": "Fm-3m", "cell": {"a": 6.008}, "sites": [["Cs", "4a", 0, 0, 0], ["F", "4b", 0.5, 0.5, 0.5]]}}, "values": {"volume_Å3_per_atom": 30.02, "density_g_per_cm3": 4.2, "formation_energy_eV_per_atom": -2.713, "band_gap_eV": 5.19, "least_direct_gap_eV": 5.43, "magnetic_order": "none"}, "measured": ["Measured at an unlisted temperature: a = 6.008 Å (Wyckoff, Crystal Structures, volume 1, 1963; COD 9008621). The relaxed volume is 10.8% larger."], "notes_on_the_results": {"notes": ["Relaxed CsF: space group Fm-3m, 2 atoms in the primitive cell, 30.02 Å³ per atom, 4.20 g/cm³", "Neighbours: Cs has 6 F at 3.11 Å [CsF₆ octahedron]. F has 6 Cs at 3.11 Å.", "Formation energy: −2.713 eV per atom, from bcc Cs (space group Im-3m) and F₂ molecules.", "Magnetism: no moments survive from a start with parallel spins.", "Band gap (BLYP): 5.19 eV, indirect, from X to Γ. The least direct gap is 5.43 eV, at Γ."]}, "run_times": {"this_calculation": ["BLYP single point, 2 runs (2 atoms): 1 s (9×9×9 k-mesh) and 2 s (6×6×6 k-mesh, spin-polarised) on 4 vCPUs (Intel Xeon).", "BLYP relaxation (2 atoms, 6×6×6 k-mesh, 5 steps): 3 s on 4 vCPUs (Intel Xeon).", "BLYP single point with band energies, 2 runs (2 atoms, 6×6×6 k-mesh): 1 s (bands at 46 k-points) and 1 s (bands at 6 k-points) on 4 vCPUs (Intel Xeon).", "Together these used 32 vCPU-seconds."]}}